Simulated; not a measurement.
{"formula": "Hg2Sb2O7", "space_group": "Fd-3m", "property": "effective masses", "method": {"name": "r²SCAN without spin–orbit coupling or phonons, as the bare bands' conductivity masses, averaged over each edge's carriers at 300 K", "program": "The DFT code and BoltzTraP2 26.3.1"}, "notes": ["The distance to the next band is the least at one k-point, among the states within 0.1 eV of the edge.", "Spin–orbit coupling on its heavy atoms can change the masses markedly.", "The remaining notes are on the crystal's structure and ground state.", "With spin–orbit coupling a gap in r²SCAN is usually too narrow, so it needn't be nearer the real one than the gap without."], "caution": "Some of these results are doubtful; see the notes after them.", "structure": {"origin_choice": 2, "cell": {"a": 10.397}, "sites": [["Hg", "16c", 0, 0, 0], ["Sb", "16d", 0.5, 0.5, 0.5], ["O", "8a", 0.125, 0.125, 0.125], ["O", "48f", 0.4301, 0.125, 0.125]], "relaxed_in": "r²SCAN", "starting_structure": "a calculated one from the Materials Project"}, "values": {"electron_mass_mₑ": 0.18, "electron_density_of_states_mass_mₑ": 0.18, "effective_density_of_conduction_states_at_300_K_per_cm3": 1.8e+18, "conduction_bottom_at": "Γ", "distance_to_the_next_conduction_band_eV": 2.41, "hole_mass_mₑ": 3.6, "hole_density_of_states_mass_mₑ": 18, "effective_density_of_valence_states_at_300_K_per_cm3": 1.9e+21, "valence_top_at": "L", "distance_to_the_next_valence_band_eV": 0.0}, "ground_state": {"method": "r²SCAN", "program": "dft", "energy_above_hull_meV_per_atom": 0, "magnetic_order": "none"}, "notes_on_the_results": {"notes": ["Two bands meet at the valence top.", "The gap of these bands, 0.53 eV, is well under HSE06's with spin–orbit coupling, 1.34, so a light band's mass is probably too light.", "The remaining notes are on the crystal's structure and ground state.", "At its size, the gap in r²SCAN is typically 20 to 40% too narrow, by our tests, and can be under half the real one."], "on_the_method": {"known_error": "We have no test on bands as narrow as its holes', whose masses depend strongly on the functional, and whose real carriers often hop as small polarons."}}, "run_times": {"this_property": ["r²SCAN single point with band energies, 3 runs (22 atoms, 5×5×5 k-mesh): from 12 s (bands at 16 k-points) to 19 s (bands at 24 k-points) on 4 vCPUs (AMD EPYC), summing to 46 s.", "r²SCAN single point with band energies, 4 runs (22 atoms, 5×5×5 k-mesh): from 11 s (bands at 96 k-points) to 23 s (bands at 320 k-points) on 16 vCPUs (AMD EPYC), summing to 79 s.", "BoltzTraP2, band interpolation and Boltzmann transport (22 atoms, 4 bands, 326 irreducible k-points): 8 s on 4 vCPUs (AMD EPYC).", "Together these used 25 vCPU-minutes."]}}